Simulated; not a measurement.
{"material": "amorphous SiO₂/largely crystalline HfO₂ with an oxide layer of 75% Li and 25% Dy", "family": "dipole layers between amorphous silica and largely crystalline hafnia", "design": {"dopant": "Li", "codopant": "Dy", "share": 25}, "added_cations_1e14_per_cm2": {"Dy": 1.81, "Li": 5.44}, "method": "Learned potentials made this structure. NEP89 quenched the two films, and PET-MAD relaxed them, and then, with every mass set to 25 u, melted the middle of the stack at 5000 K, held it at 3200 K for 4.5 ps, cooled it to 1400 K in 9 ps and then to 100 K, and relaxed it. r²SCAN in our DFT code at 500 eV (PAW, Γ point, dipole correction) then relaxed it for up to 12 steps, towards 0.12 eV/Å. Atoms tagged 0 stayed where the potentials put them, and those tagged 2 moved as one body. The undoped stacks' and crystalline oxides' values were calculated beforehand in our DFT code, with the same PAW files. A threshold shift is the vacuum step of a blank, which is the same stack with a layer of HfO₂, less this stack's. The learned potential is poor for open 4f shells, so it melted Y in place of Dy, and only the DFT relaxation tells the two apart. There Dy is trivalent, with its 4f electrons held in the core, so their levels are left out of the gap.", "check_against_measurements": "This method missed its check: for six elements, differences between mean shifts were 0.32 V off, where 0.25 was allowed and predicting no change gives 0.44. That supports a large change's direction, and not its size. The other quantities are unchecked. Measured with Dy alone, in other stacks: about −0.25 V from a 1 nm cap, of which an unknown share reached the interface (Van Elshocht et al., Journal of Vacuum Science and Technology B 27, 209, 2009). No measured shift was compared for Li.", "limits": "There is no silicon channel, gate metal or fixed charge, and the layer was put at the interface by hand. The potentials have no explicit long-range electrostatics. PET-MAD's energies favour large dipoles more than r²SCAN's do, so it probably exaggerates differences between layers. The slab's free faces can set its gap. The melt's height is fixed by an assumed volume for each oxide, which the added thickness mostly repeats.", "note": "This is one small glass. Its step scatters from glass to glass by 0.6 to 1.2 V, depending on the layer, so only the mean of many is a prediction. A state's shares are as our DFT code divides it among the atoms, and another division would give other shares.", "caution": "Some of these results are doubtful; see the notes after them.", "zero_of_the_shifts": "The blank only adds HfO₂ to HfO₂, which should shift nothing, yet its vacuum step lies 0.26 ± 0.05 V from that of the stack with no layer, for an unknown cause. So the zero of these shifts is unsure by about that much, and those from the blank were mostly more negative than the measured ones.", "threshold_shift_of_all_cells_V": {"mean": -0.707, "standard_error": 0.075, "cells": 128, "mean_from_the_stack_with_no_layer": -0.443}, "r2SCAN": {"vacuum_step_hafnia_less_silica_eV": -0.892, "slab_gap_eV": 3.132, "highest_filled_state_shares": {"O": 0.93, "Si": 0.04, "Hf": 0.0, "Li": 0.02, "Dy": 0.0}, "lowest_empty_state_shares": {"O": 0.4, "Si": 0.0, "Hf": 0.59, "Li": 0.0, "Dy": 0.0}, "threshold_shift_V": -0.937, "largest_force_left_eV_per_angstrom": 0.117, "dopants": {"Dy": {"effective_coordination_number": 5.33, "oxygen_bond_angstrom": 2.272, "share_of_its_oxygens_on_Si": 0.64, "share_of_its_oxygens_on_Hf": 0.55}, "Li": {"effective_coordination_number": 2.86, "oxygen_bond_angstrom": 1.944, "share_of_its_oxygens_on_Si": 0.94, "share_of_its_oxygens_on_Hf": 0.19}}, "Si_O_Si_bridges": 40, "oxygens_on_one_Si": 16, "O_O_bonds": 0}, "structure_from_the_learned_potentials": {"cell_angstrom": [10.5, 10.5, 28.0], "elements": "O O Si O O Si O O O O Si Si O Si O O Si Si Si O Si O O O Si Si O O O O Si Si O O O O Si O O O O O Si O Si Si O Si O O O O Si O O O O O O O O Si O Si Si Si O O Si O O O O O Hf O O O O O O Hf Hf Hf Hf O Hf Hf O O O O O O O Hf O Hf O O O O O O Hf O Hf Hf O O Hf O Hf O O O O O Hf Hf Hf O O Hf O O O Hf O O O Hf Hf O O Hf O O O O Hf Hf O O Li O Dy Li Li Li O O Li Li O O Dy O", "tags": "10011100110111100111001010010100011010000001010000110001011001111111010121122121211112211111222221211221122211222122111111112222111221221211222211111111111111", "positions_angstrom": [[9.36, 9.45, 14.734], [4.109, 6.675, 7.497], [1.584, 4.051, 8.02], [7.438, 10.339, 12.819], [6.379, 6.645, 11.474], [1.679, 3.005, 10.636], [2.352, 7.379, 5.744], [8.678, 5.124, 7.637], [4.548, 2.488, 9.706], [8.665, 3.417, 9.696], [1.629, 8.667, 6.464], [6.894, 5.37, 15.152], [3.962, 3.087, 14.907], [2.077, 8.342, 14.618], [4.987, 9.355, 12.375], [1.655, 8.47, 8.09], [7.398, 9.168, 8.553], [1.854, 0.689, 13.837], [8.302, 10.184, 11.464], [5.162, 1.745, 12.098], [3.836, 0.393, 6.322], [2.869, 3.189, 7.552], [1.577, 2.137, 14.509], [0.127, 3.354, 7.856], [2.411, 3.394, 15.166], [7.943, 5.652, 6.273], [7.91, 9.407, 5.453], [0.861, 8.183, 13.516], [6.96, 10.434, 7.633], [2.318, 9.965, 14.813], [5.672, 6.67, 7.916], [6.789, 10.482, 6.012], [5.194, 10.15, 5.772], [2.07, 1.664, 9.752], [2.967, 0.675, 12.685], [5.534, 3.272, 6.678], [10.23, 9.333, 13.346], [0.074, 8.82, 5.976], [6.182, 8.06, 8.612], [6.534, 6.389, 6.585], [7.602, 4.289, 5.401], [2.514, 9.981, 6.07], [3.943, 3.288, 6.322], [4.057, 0.021, 10.395], [9.007, 8.393, 6.179], [4.361, 0.255, 12.011], [3.984, 0.674, 7.927], [2.973, 6.073, 6.491], [8.116, 2.613, 7.304], [3.692, 1.853, 5.568], [0.236, 2.908, 11.307], [1.739, 4.28, 9.619], [9.042, 3.619, 8.151], [3.614, 4.779, 5.668], [7.008, 1.477, 5.368], [4.085, 6.771, 10.278], [8.846, 6.849, 5.626], [1.402, 7.923, 16.071], [9.774, 3.919, 16.945], [8.65, 8.45, 7.777], [5.913, 5.393, 8.885], [3.574, 1.178, 9.366], [8.848, 1.132, 10.994], [9.101, 2.734, 11.164], [4.474, 2.989, 11.29], [5.36, 5.859, 10.521], [9.438, 9.108, 11.944], [5.298, 4.359, 11.247], [7.038, 2.917, 6.138], [7.583, 9.574, 10.108], [1.665, 5.462, 7.242], [8.243, 3.456, 12.266], [0.548, 5.854, 22.626], [2.917, 3.234, 11.681], [0.327, 2.242, 17.486], [8.188, 7.596, 20.617], [5.468, 0.6, 20.812], [6.664, 3.801, 14.976], [8.233, 2.344, 22.572], [1.248, 8.882, 18.624], [0.543, 2.354, 22.631], [5.175, 9.345, 17.006], [2.653, 7.516, 18.501], [3.002, 4.034, 18.499], [5.477, 6.089, 17.525], [0.541, 9.357, 22.632], [6.941, 4.095, 22.199], [8.214, 7.385, 18.512], [5.41, 6.086, 15.382], [4.008, 7.589, 17.015], [6.403, 7.958, 17.876], [6.856, 5.67, 18.965], [8.189, 4.093, 20.614], [8.233, 9.34, 22.578], [5.468, 4.1, 20.809], [1.69, 7.606, 22.203], [0.218, 0.602, 20.815], [2.967, 0.765, 18.491], [2.938, 7.611, 20.616], [4.135, 2.35, 19.01], [1.586, 2.413, 19.0], [8.188, 0.592, 20.619], [5.468, 7.603, 20.811], [9.325, 2.377, 18.986], [5.47, 2.536, 16.167], [0.216, 7.605, 20.816], [4.353, 2.351, 21.098], [6.939, 7.596, 22.202], [1.838, 4.889, 14.948], [4.645, 4.22, 17.234], [1.688, 0.605, 22.206], [8.238, 5.84, 22.572], [9.604, 2.349, 21.101], [6.987, 10.31, 17.033], [5.792, 2.348, 22.626], [2.984, 9.356, 22.577], [6.49, 1.383, 14.882], [1.438, 0.504, 17.182], [8.189, 4.192, 18.371], [0.045, 9.35, 17.147], [7.428, 10.214, 14.85], [5.917, 8.968, 15.098], [4.381, 0.756, 16.909], [8.041, 0.787, 18.413], [2.939, 4.103, 20.613], [2.989, 5.855, 22.567], [2.986, 2.358, 22.575], [9.606, 5.849, 21.1], [7.497, 6.225, 13.956], [4.015, 9.445, 18.865], [4.054, 5.902, 19.039], [9.602, 9.352, 21.104], [6.937, 0.595, 22.204], [9.068, 9.368, 18.851], [5.795, 5.849, 22.623], [4.356, 5.852, 21.095], [9.442, 5.789, 18.95], [0.218, 4.1, 20.815], [3.358, 7.522, 14.158], [9.459, 0.707, 16.992], [1.693, 4.102, 22.201], [4.351, 9.352, 21.102], [5.791, 9.348, 22.63], [2.939, 0.609, 20.62], [6.993, 2.65, 13.467], [1.747, 5.751, 18.027], [0.282, 5.826, 16.436], [7.752, 5.354, 12.323], [2.605, 7.434, 9.215], [3.467, 5.951, 15.148], [7.527, 5.532, 16.678], [9.473, 7.613, 16.955], [5.048, 8.511, 10.541], [6.049, 3.488, 8.947], [0.441, 0.289, 13.174], [2.088, 3.198, 16.779], [5.503, 7.518, 13.482], [6.994, 2.526, 17.793]]}, "structure_after_r2SCAN": {"cell_angstrom": [10.5, 10.5, 28.0], "elements": "O O Si O O Si O O O O Si Si O Si O O Si Si Si O Si O O O Si Si O O O O Si Si O O O O Si O O O O O Si O Si Si O Si O O O O Si O O O O O O O O Si O Si Si Si O O Si O O O O O Hf O O O O O O Hf Hf Hf Hf O Hf Hf O O O O O O O Hf O Hf O O O O O O Hf O Hf Hf O O Hf O Hf O O O O O Hf Hf Hf O O Hf O O O Hf O O O Hf Hf O O Hf O O O O Hf Hf O O Li O Dy Li Li Li O O Li Li O O Dy O", "tags": "10011100110111100111001010010100011010000001010000110001011001111111010121122121211112211111222221211221122211222122111111112222111221221211222211111111111111", "positions_angstrom": [[9.605, 9.245, 14.617], [4.109, 6.675, 7.497], [1.584, 4.051, 8.02], [7.646, 10.179, 12.805], [6.493, 6.6, 11.407], [1.746, 2.968, 10.645], [2.352, 7.379, 5.744], [8.678, 5.124, 7.637], [4.581, 2.471, 9.706], [8.722, 3.396, 9.699], [1.629, 8.667, 6.464], [7.112, 5.216, 15.042], [4.178, 2.854, 14.825], [2.27, 8.172, 14.475], [5.153, 9.316, 12.348], [1.655, 8.47, 8.09], [7.398, 9.168, 8.553], [2.022, 0.55, 13.794], [8.454, 10.102, 11.415], [5.298, 1.72, 12.056], [3.836, 0.393, 6.322], [2.869, 3.189, 7.552], [1.733, 1.967, 14.524], [0.127, 3.354, 7.856], [2.643, 3.215, 15.107], [7.943, 5.652, 6.273], [7.91, 9.407, 5.453], [1.094, 8.059, 13.325], [6.96, 10.434, 7.633], [2.502, 9.792, 14.716], [5.672, 6.67, 7.916], [6.789, 10.482, 6.012], [5.194, 10.15, 5.772], [2.128, 1.612, 9.783], [3.135, 0.631, 12.654], [5.534, 3.272, 6.678], [10.44, 9.196, 13.207], [0.074, 8.82, 5.976], [6.182, 8.06, 8.612], [6.534, 6.389, 6.585], [7.602, 4.289, 5.401], [2.514, 9.981, 6.07], [3.943, 3.288, 6.322], [4.183, -0.016, 10.373], [9.007, 8.393, 6.179], [4.528, 0.215, 11.986], [3.984, 0.674, 7.927], [2.973, 6.073, 6.491], [8.116, 2.613, 7.304], [3.692, 1.853, 5.568], [0.304, 2.856, 11.306], [1.776, 4.238, 9.62], [9.042, 3.619, 8.151], [3.614, 4.779, 5.668], [7.008, 1.477, 5.368], [4.142, 6.775, 10.295], [8.846, 6.849, 5.626], [1.594, 7.723, 15.906], [10.024, 3.702, 16.85], [8.65, 8.45, 7.777], [5.913, 5.393, 8.885], [3.628, 1.144, 9.386], [8.939, 1.072, 10.941], [9.178, 2.67, 11.14], [4.547, 2.964, 11.297], [5.409, 5.844, 10.509], [9.644, 9.038, 11.793], [5.328, 4.357, 11.253], [7.038, 2.917, 6.138], [7.638, 9.539, 10.098], [1.665, 5.462, 7.242], [8.324, 3.369, 12.254], [0.825, 5.639, 22.541], [2.986, 3.197, 11.691], [0.594, 2.032, 17.39], [8.466, 7.381, 20.533], [5.745, 0.385, 20.728], [6.835, 3.651, 14.901], [8.51, 2.129, 22.487], [1.516, 8.653, 18.506], [0.82, 2.14, 22.546], [5.42, 9.137, 16.926], [2.938, 7.31, 18.441], [3.269, 3.839, 18.42], [5.736, 5.893, 17.428], [0.818, 9.142, 22.548], [7.218, 3.88, 22.114], [8.471, 7.177, 18.427], [5.636, 5.94, 15.3], [4.244, 7.397, 16.922], [6.662, 7.75, 17.786], [7.132, 5.455, 18.859], [8.466, 3.878, 20.529], [8.51, 9.126, 22.493], [5.745, 3.885, 20.724], [1.968, 7.391, 22.119], [0.495, 0.387, 20.73], [3.231, 0.561, 18.407], [3.216, 7.396, 20.532], [4.404, 2.146, 18.924], [1.849, 2.2, 18.916], [8.466, 0.377, 20.534], [5.745, 7.388, 20.726], [9.602, 2.161, 18.897], [5.709, 2.348, 16.098], [0.493, 7.39, 20.732], [4.63, 2.136, 21.014], [7.216, 7.381, 22.117], [2.092, 4.715, 14.888], [4.898, 4.022, 17.149], [1.966, 0.39, 22.122], [8.515, 5.625, 22.488], [9.881, 2.134, 21.016], [7.221, 10.114, 16.999], [6.069, 2.133, 22.541], [3.261, 9.142, 22.492], [6.773, 1.219, 14.838], [1.693, 0.296, 17.113], [8.454, 3.977, 18.269], [0.307, 9.137, 17.042], [7.702, 10.054, 14.842], [6.184, 8.812, 15.034], [4.624, 0.549, 16.826], [8.322, 0.584, 18.329], [3.216, 3.888, 20.528], [3.266, 5.64, 22.483], [3.263, 2.143, 22.49], [9.883, 5.634, 21.015], [7.688, 6.087, 13.847], [4.288, 9.236, 18.791], [4.338, 5.697, 18.956], [9.879, 9.137, 21.019], [7.214, 0.38, 22.119], [9.348, 9.167, 18.761], [6.072, 5.634, 22.538], [4.633, 5.637, 21.01], [9.72, 5.58, 18.842], [0.495, 3.885, 20.73], [3.57, 7.365, 14.036], [9.701, 0.499, 16.87], [1.97, 3.888, 22.117], [4.628, 9.137, 21.017], [6.068, 9.133, 22.545], [3.216, 0.394, 20.535], [7.173, 2.504, 13.438], [2.023, 5.561, 17.952], [0.526, 5.62, 16.402], [7.87, 5.256, 12.201], [2.588, 7.452, 9.258], [3.7, 5.792, 15.028], [7.777, 5.344, 16.564], [9.715, 7.412, 16.864], [5.066, 8.502, 10.521], [5.974, 3.468, 8.832], [0.622, 0.171, 13.096], [2.353, 3.027, 16.723], [5.701, 7.424, 13.417], [7.268, 2.326, 17.695]]}, "notes_on_the_results": {"known_limit": "Where our DFT code holds a lanthanide's 4f shell in the core, it uses pslibrary's PAW files with an added f projector. That projector was set by agreement with VASP, so a repeat in VASP isn't wholly independent. "}, "run_times": ["melt and quench of 2 cells with the learned potential PET-MAD, 64 runs (158 atoms): 2,567 to 4,824 s each on 4 vCPUs (AMD EPYC, Intel Xeon).", "r²SCAN relaxation in our DFT code, 128 runs (158 atoms): 110 to 700 s each on 16 vCPUs (AMD EPYC, Intel Xeon).", "HSE06 single point in our DFT code, 4 runs (158 atoms): 462 to 659 s each on 16 vCPUs (AMD EPYC)."]}